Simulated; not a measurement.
{"subject": "InAs with Ga on 1.56% of the In sites (2.8×10²⁰ cm⁻³)", "series": ["Dopants on 1.56% of the In sites of InAs (2.8×10²⁰ cm⁻³)", "Ga on In in InAs"], "host": {"name": "InAs", "space_group": "F-43m", "conventional_vectors_ang": {"a": [6.082, 0.0, 0.0], "b": [0.0, 6.082, 0.0], "c": [0.0, 0.0, 6.082]}, "about": "Its lattice was relaxed beforehand in our DFT code, with r²SCAN+rVV10.", "conduction_edge_at": "Γ", "valence_edge_at": "Γ"}, "cell": {"about": "One neutral dopant in a periodic cell with the undoped lattice, so the dopants form an ordered array, all of them substitutional, with no pairs, clusters or compensating defects. It doesn't show whether so much can be dissolved, or how much of it would be active in a real sample. In particular, one neutral dopant can't form a negative DX centre by taking another's electron.", "formula": "In63As64Ga", "nearest_dopants_apart_ang": 17.2, "vectors_ang": [[0.0, 12.165, 12.165], [12.165, 0.0, 12.165], [12.165, 12.165, 0.0]]}, "structure": {"method": "r²SCAN in VASP 6.6.1 (our patched build), on a k-mesh of 3×3×3, through Γ, with our own optimiser. PBEsol first relaxed 6 starts with no symmetry in a cell of 64 atoms: the dopant on its site, with its neighbours moved out or in, with a bond broken in either of two ways, and shaken. r²SCAN then relaxed the lowest few there, each with the symmetry that it nearly had, and the best once more with no symmetry and a bond stretched. The lowest, and up to three others that might be lower at this concentration, were then relaxed in this cell. A form with less symmetry is taken only if it's lower by about 0.03 eV. In r²SCAN, a dopant whose valence differs from the replaced atom's began with a moment, and unless one is given lost it, or was lower without it. A hybrid's own relaxation, which wasn't run, might trap a carrier that this leaves free.", "site": "In site, beside 4 As", "point_group": "-43m", "keeps_the_site's_symmetry": true, "dopant's_move_ang": 0.0, "bonds_ang": ["As 2.492", "As 2.492", "As 2.492", "As 2.492"], "the_replaced_atom's_bonds_ang": ["As 2.634", "As 2.634", "As 2.634", "As 2.634"], "atoms_near_the_dopant_ang": ["Ga 0.000 0.000 0.000", "As 1.438 -1.438 -1.438", "As -1.438 1.438 -1.438", "As 1.438 1.438 1.439", "As -1.438 -1.438 1.439"]}, "lattice_strain": {"method": "r²SCAN in VASP 6.6.1 (our patched build): the doped cell's stress, less the undoped cell's and corrected for the plane waves' cutoff and the forces left on its atoms, over the host's stiffness. This is the strain that would free the cell, to first order, averaged over the dopant's orientations. It includes the free carriers' own effect. The bands below are at the undoped lattice, and the gap's further change is the undoped host's under this strain, in r²SCAN.", "known_error": "Against measured lattices, for 17 dopants in Si, Ge, diamond, GaAs, GaSb and two oxides, the median error in the strain over the dopants' density was 0.25 Å³, or 9%, with every sign right, which passed our check. In those oxides, Nb's in SrTiO₃ was 1% too large, and Sn's in In₂O₃ 37% too small. It has no layered host.", "mean_linear_strain_percent": -0.108, "linear_strain_over_the_dopants'_density_ang3": -3.89, "gap's_further_change_eV": 0.018}, "bands": {"method": "Each method is a self-consistent run in VASP 6.6.1 (our patched build) on the structure above, with a Gaussian smearing of 0.08 eV and no spin–orbit coupling. Our own script unfolds its orbitals by projecting them on the host's Bloch states. A doped cell's band edge is where most of the weight of the host's edge state has gone, so the dopant's own states may lie in the gap beyond it. Where the dopant splits degenerate states, an edge or valley is the mean of those that fold onto one k-point of the cell. Changes are from the same cell with no dopant, and an edge's own shift is against the mean potential at the cores of the host's atoms beyond the dopant's neighbours. A share on an atom is that of the weight within all the atoms' spheres. Carriers count as free where over half of their orbital (or 35%, if that gives a whole number of them) lies on the host's few states nearest the edge, or nearly all on its nearest dozen, and the edge itself holds some. Two filled orbitals that share one such state evenly count as one. The plane waves reach 430 eV, with the PAW files As_GW, Ga_d_GW and In_d_GW. The array folds host states near the conduction edge onto each other, and the dopant's self-consistent potential mixes them. The scattering potential is the root-mean-square matrix element between those that first become nearly level, about 1.25 eV from the edge and 0.45 Å⁻¹ apart, times the cell's volume. Where a second band is nearly level at the same wavevector, the mean includes the element with it too, which may be zero by symmetry. In the Born approximation the rate of scattering between them goes as its square. It isn't a mobility, and says nothing of scattering between other states. It's left out where the dopant mixes them strongly with further levels.", "known_error": "For 11 isovalent dopants in tetrahedral hosts and In₂O₃, HSE06's change of gap, with the lattice free, always had the measured sign, and a median error of 0.02 eV, or 18% (15 to 34% in the meta-GGAs). It missed our check on the differences between one host's dopants. In our tests on F in ZnO and Al in Si, a cutoff of 620 eV with finer grids moved the meta-GGAs' change of gap, Fermi level and mass by at most 1%. For Al in 54 atoms of Si, a finer k-mesh moved HSE06's by 3%, 1% and under 1%. The array's shape matters. For 147 dopants in two shapes of cell, scaled to one concentration, r²SCAN's change of gap differed by a median of 0.012 eV (28% of it), and for one in ten by over 0.04 eV, or more than its own size. ", "r²SCAN, a meta-GGA": {"k_mesh": "3×3×3, through Γ", "spin": "It was run without spin.", "outcome": "It gives no free carriers.", "gap_change_eV": -0.014, "conduction_edge": {"shift_eV": -0.017, "weight_kept_percent": 100, "on_the_dopant_percent": 1.0}, "valence_edge": {"shift_eV": -0.004, "weight_kept_percent": 100, "on_the_dopant_percent": 0.3}, "conduction_band_at_the_level_that_one_electron_for_each_dopant_would_reach": {"slope_over_the_undoped_band's": 1.0, "at_each_pair_of_k_points": [1.0, 1.0, 1.0, 1.0], "with_only_the_seven_nearest_put_down_to_the_array": 1.0, "with_the_array's_own_slowing": 1.0, "weight_kept_percent": 99, "on_the_dopant_percent": 1.6, "mostly_in_its_shell": "s", "on_the_replaced_atom_when_undoped_percent": 1.0}, "scattering_potential_for_electrons_eV_ang3": 62.0}, "TASK, a meta-GGA made for band gaps": {"k_mesh": "3×3×3, through Γ", "spin": "It was run without spin.", "outcome": "It gives no free carriers.", "gap_change_eV": -0.015, "conduction_edge": {"shift_eV": -0.019, "weight_kept_percent": 100, "on_the_dopant_percent": 1.3}, "valence_edge": {"shift_eV": -0.003, "weight_kept_percent": 100, "on_the_dopant_percent": 0.2}, "conduction_band_at_the_level_that_one_electron_for_each_dopant_would_reach": {"slope_over_the_undoped_band's": 1.0, "at_each_pair_of_k_points": [1.0, 1.0, 1.0, 1.0], "with_only_the_seven_nearest_put_down_to_the_array": 1.0, "with_the_array's_own_slowing": 1.0, "weight_kept_percent": 99, "on_the_dopant_percent": 1.9, "mostly_in_its_shell": "s", "on_the_replaced_atom_when_undoped_percent": 0.9}, "scattering_potential_for_electrons_eV_ang3": 68.0}, "LAK, a meta-GGA made for gaps and bonding": {"k_mesh": "3×3×3, through Γ", "spin": "It was run without spin.", "outcome": "It gives no free carriers.", "gap_change_eV": -0.016, "conduction_edge": {"shift_eV": -0.018, "weight_kept_percent": 100, "on_the_dopant_percent": 1.1}, "valence_edge": {"shift_eV": -0.003, "weight_kept_percent": 100, "on_the_dopant_percent": 0.3}, "gap_between_the_cell's_filled_and_empty_bands_at_the_k_points_run_eV": 0.577, "conduction_band_at_the_level_that_one_electron_for_each_dopant_would_reach": {"slope_over_the_undoped_band's": 1.0, "at_each_pair_of_k_points": [1.0, 1.0, 1.0, 1.0], "with_only_the_seven_nearest_put_down_to_the_array": 1.0, "with_the_array's_own_slowing": 0.99, "weight_kept_percent": 99, "on_the_dopant_percent": 1.9, "mostly_in_its_shell": "s", "on_the_replaced_atom_when_undoped_percent": 0.9}, "scattering_potential_for_electrons_eV_ang3": 68.0}, "no_result": {"HSE06": "It wasn't run in this cell."}}, "run_times": ["PBEsol relaxation of a doped cell in VASP, 6 runs (64 atoms): 160 to 292 s each on 16 vCPUs (AMD EPYC, Intel Xeon).", "r²SCAN relaxation of a doped cell in VASP, 3 runs (64 to 128 atoms): 509 to 4,156 s each on 32 vCPUs (AMD EPYC, Intel Xeon).", "r²SCAN bands of the doped cell in VASP (128 atoms): 5,584 s on 32 vCPUs (Intel Xeon).", "r²SCAN bands of the undoped cell in VASP (128 atoms): 5,635 s on 32 vCPUs (AMD EPYC).", "TASK bands of the doped cell in VASP (128 atoms): 4,489 s on 32 vCPUs (Intel Xeon).", "TASK bands of the undoped cell in VASP (128 atoms): 7,085 s on 32 vCPUs (AMD EPYC).", "LAK bands of the doped cell in VASP (128 atoms): 6,218 s on 32 vCPUs (AMD EPYC).", "LAK bands of the undoped cell in VASP (128 atoms): 8,832 s on 32 vCPUs (AMD EPYC).", "r²SCAN stress of the doped cell in VASP (128 atoms): 4,604 s on 32 vCPUs (AMD EPYC).", "r²SCAN stress of the undoped cell in VASP (128 atoms): 8,102 s on 32 vCPUs (AMD EPYC)."]}